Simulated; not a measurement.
{"formula": "VW2B4", "space_group": "Immm", "property": "electric field gradients and quadrupole couplings", "method": {"name": "r²SCAN", "program": "dft", "known_error": "In our tests on 74 crystals, none a known magnet or with a U, 83 quadrupole couplings lay typically 10% from the measured ones, but small ones can be far off, and in four salts with nearly degenerate d orbitals Fe's Mössbauer splittings were mostly 1.6 to 3 times too large."}, "notes": ["The gradients are for atoms at rest. Vzz is the tensor's principal value of largest size. A coupling is the size of eQVzz/h, for the isotope's tabulated quadrupole moment Q (Stone, IAEA, INDC(NDS)-0833, 2021). A site's number counts its element's sites in the structure's order.", "Spin–orbit coupling is left out, which can move the gradients at and beside W. In our tests it moved some heavy elements' by next to nothing, and Bi's in Bi₂Se₃ by over half.", "We haven't compared a gradient at W with measurement, so the known error doesn't cover it.", "The gradients are those of the magnetic state, whose order, uneven filling of the orbitals or slight distortion can give a site a gradient or an asymmetry that the structure's symmetry forbids. Where it makes a site's atoms differ, the largest is given. An NQR line leaves out the hyperfine field of that order, which would split it."], "caution": "Some of these results are doubtful; see the notes after them.", "values": {"sites": {"V": {"Vzz_1e21_V_per_m2": 1.47, "asymmetry": 0.12, "isotope": "51V", "quadrupole_coupling_size_MHz": 1.85, "highest_NQR_line_MHz": 0.396}, "W": {"Vzz_1e21_V_per_m2": -5.39, "asymmetry": 0.79}, "B1": {"Vzz_1e21_V_per_m2": -0.29, "asymmetry": 0.59, "Vzz_axis": "along c (towards a neighbouring B)", "isotope": "11B", "quadrupole_coupling_size_MHz": 0.282, "highest_NQR_line_MHz": 0.149}, "B2": {"Vzz_1e21_V_per_m2": 0.28, "asymmetry": 0.33, "Vzz_axis": "along c", "isotope": "11B", "quadrupole_coupling_size_MHz": 0.28, "highest_NQR_line_MHz": 0.142}}}, "structure": {"cell": {"a": 3.049, "b": 3.118, "c": 13.687}, "sites": [["V", "2a", 0, 0, 0], ["W", "4j", 0.5, 0, 0.1851], ["B", "4i", 0, 0, 0.4373], ["B", "4j", 0.5, 0, 0.369]], "relaxed_in": "r²SCAN", "starting_structure": "a calculated one, made by putting other elements into a structure from the Materials Project or the Crystallography Open Database and relaxing it with the learned potential PET-OMat"}, "ground_state": {"method": "r²SCAN", "program": "dft", "energy_above_hull_meV_per_atom": 32, "magnetic_order": "antiferromagnetic"}, "notes_on_the_results": {"notes": ["By Löwdin's projections, B1's p orbital along the axis of Vzz holds 0.89 electrons, and the two across it 0.89 each on average; B2's p orbital along the axis of Vzz holds 0.89 electrons, and the two across it 0.90 each on average. These counts move charge from anions to cations, so they compare only between sites with like neighbours, and to about 0.03 electron. In our tests an imbalance of under 0.2 electron followed the gradient poorly.", "At V and W, a coarser mesh of k-points may change the gradient by up to a quarter, or by 0.04 × 10²¹ V/m² where it is small.", "The remaining notes are on the crystal's structure and ground state.", "Only some starts reach its moments, and DFT often gives such a metal moments that the real one lacks, so this one's may not be real."]}, "run_times": {"this_property": ["r²SCAN single point with electric field gradients, 2 runs (14 atoms, spin-polarised): 18 s (672 k-points) and 47 s (1,470 k-points) on 16 vCPUs (AMD EPYC).", "r²SCAN single point (14 atoms, 800 k-points, spin-polarised): 44 s on 16 vCPUs (AMD EPYC).", "Together these used 29 vCPU-minutes."]}}